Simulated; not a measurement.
{"material": "GaAs₀.₅₆₂₅Sb₀.₄₃₇₅/Zn₀.₆₈₇₅Cd₀.₃₁₂₅Se₀.₅₆₂₅Te₀.₄₃₇₅ on GaAs₀.₅₆₂₅Sb₀.₄₃₇₅(110)", "family": "junctions between semiconductors of different families", "design": {"substrate": "GaAs0.5625Sb0.4375", "face": "110", "first": "GaAs0.5625Sb0.4375", "second": "Zn0.6875Cd0.3125Se0.5625Te0.4375"}, "junction": "GaAs₀.₅₆₂₅Sb₀.₄₃₇₅/Zn₀.₆₈₇₅Cd₀.₃₁₂₅Se₀.₅₆₂₅Te₀.₄₃₇₅ on GaAs₀.₅₆₂₅Sb₀.₄₃₇₅(110)", "substrate": "GaAs0.5625Sb0.4375", "face": "110", "method": "VASP. Each layer is strained to the substrate's lattice and relaxed in r²SCAN+rVV10. Its band edges are HSE06's, plus the shift that spin–orbit coupling gives the valence edge in r²SCAN. A superlattice of the two, relaxed in r²SCAN, lines them up. An alloy's conduction edge is the centre of its lowest unfolded valley. Its valence edge comes from the centre of its cell's three top levels, split again by the standard three-band formula, with its parents' calculated splitting under this strain and the cell's own strength of spin–orbit coupling.", "check_against_measurements": {"summary": "Against 14 measured junctions between families, the barrier for holes missed by 0.38 eV on average and by up to 0.75. Ten have germanium or its tin alloy as one side, six of them from one laboratory, and all ten steps came out too large in size. Only two join a III–V to a II–VI, and both came out about 0.2 eV too small. The other two, with silicon and copper chloride, came out 0.6 eV too small, and silicon-rich layers were left out of these rules after that was seen. Ten were measured on (001), where the offset depends on the interface's make-up, and all were calculated on (110). Barriers for electrons missed by 0.34 on average, their changes were no better than predicting none, and the gaps weren't scored.", "properties": {"barrier for holes": {"bar": "missed, with values 0.38 eV off on average against a bar of 0.34, though its error in a change is 0.17 where predicting no change has 0.49", "least_change_taken_as_resolved": "0.65 eV"}}, "failed": {"barrier for electrons": "an error in a change of 0.34 eV, against a bar of 0.17 and 0.33 for predicting no change"}}, "limits": "The atoms are at rest and the interfaces abrupt. Each layer is taken as coherent and uniform, whether or not it could be grown so. This method's gaps are mostly too small, by up to about 0.3 eV in cubic III–V compounds, 0.5 in cubic II–VI ones and 0.9 in ZnO, so it can close a narrow gap that is really open. Real interfaces between families mix and dope each other, which is left out. Against the centre of the top levels in cells of 256 atoms, in r²SCAN without spin–orbit coupling, an alloy's valence edge was mostly within 0.04 eV, but up to 0.12 too low in alloys of very unlike anions, whose highest, partly localised level lay up to 0.18 above it. The small cell also mixes the valleys, so the conduction edge can lie 0.3 eV above the cell's lowest level, and is then uncertain by about 0.1.", "definition": "A barrier is the step in energy that a carrier meets in passing from the first layer into the second, as the mean of the superlattice's two interfaces. For electrons it is the second layer's conduction edge less the first's, and for holes the first layer's valence edge less the second's.", "barriers_eV": {"HSE06": {"electrons": 0.167, "holes": 0.705}, "HSE06 with spin–orbit coupling": {"electrons": 0.167, "holes": 0.701}}, "alignment_as_calculated": "of type I, with both carriers in the first layer, though its smaller barrier is near enough to zero for the method's error to change the type", "first_layer": {"material": "GaAs0.5625Sb0.4375", "cell": "one special quasirandom structure of 32 atoms", "unstrained_a_by_Vegards_law_A": 5.851, "mean_strain_in_plane_percent": 0.0, "strain_along_growth_axis_percent": 0.1, "mean_tensile_stress_in_plane_GPa": 0.0, "mean_bond_lengths_A": {"Ga–As": 2.474, "Ga–Sb": 2.617}, "band_gap_eV": {"HSE06": 0.913, "HSE06 with spin–orbit coupling": 0.747}, "HSE06_valleys_above_conduction_edge_eV": {"Γ": [0.0], "L": [0.37, 0.37, 0.36, 0.37], "Δ": [0.76, 0.75, 0.69], "X": [0.88, 0.87, 0.81]}, "splitting_of_top_two_valence_bands_from_its_parents_under_this_strain_eV": 0.0, "small_cells_own_highest_level_above_the_valence_edge_eV": 0.054, "structure_before_relaxing": {"cell_A": [[8.275, 0.0, 0.0], [0.0, 11.702, 0.0], [0.0, 0.0, 8.275]], "symbols": ["Ga", "As", "Ga", "As", "Ga", "Sb", "Ga", "As", "Ga", "As", "Ga", "As", "Ga", "Sb", "Ga", "Sb", "Ga", "As", "Ga", "As", "Ga", "As", "Ga", "Sb", "Ga", "As", "Ga", "Sb", "Ga", "Sb", "Ga", "Sb"], "positions_A": [[0.0, 0.0, 1.034], [0.0, 1.463, 3.103], [2.069, 2.926, 3.103], [2.069, 4.388, 1.034], [0.0, 0.0, 5.172], [0.0, 1.463, 7.24], [2.069, 2.926, 7.24], [2.069, 4.388, 5.172], [0.0, 5.851, 1.034], [0.0, 7.314, 3.103], [2.069, 8.776, 3.103], [2.069, 10.239, 1.034], [0.0, 5.851, 5.172], [0.0, 7.314, 7.24], [2.069, 8.776, 7.24], [2.069, 10.239, 5.172], [4.137, 0.0, 1.034], [4.137, 1.463, 3.103], [6.206, 2.926, 3.103], [6.206, 4.388, 1.034], [4.137, 0.0, 5.172], [4.137, 1.463, 7.24], [6.206, 2.926, 7.24], [6.206, 4.388, 5.172], [4.137, 5.851, 1.034], [4.137, 7.314, 3.103], [6.206, 8.776, 3.103], [6.206, 10.239, 1.034], [4.137, 5.851, 5.172], [4.137, 7.314, 7.24], [6.206, 8.776, 7.24], [6.206, 10.239, 5.172]]}, "structure_after_relaxing": {"cell_A": [[8.275, 0.0, 0.0], [0.0, 11.702, 0.0], [0.0, 0.0, 8.283]], "symbols": ["Ga", "As", "Ga", "As", "Ga", "Sb", "Ga", "As", "Ga", "As", "Ga", "As", "Ga", "Sb", "Ga", "Sb", "Ga", "As", "Ga", "As", "Ga", "As", "Ga", "Sb", "Ga", "As", "Ga", "Sb", "Ga", "Sb", "Ga", "Sb"], "positions_A": [[0.108, -0.004, 1.144], [0.032, 1.519, 3.063], [2.076, 2.931, 3.096], [2.085, 4.361, 1.077], [0.0, 0.107, 5.056], [0.017, 1.502, 7.276], [2.141, 3.038, 7.251], [2.087, 4.358, 5.128], [0.005, 5.728, 1.118], [0.035, 7.251, 3.067], [2.086, 8.697, 3.013], [2.092, 10.268, 1.103], [0.114, 5.824, 5.078], [0.041, 7.266, 7.271], [2.07, 8.892, 7.369], [2.084, 10.267, 5.14], [4.041, 0.08, 1.061], [4.109, 1.516, 3.078], [6.202, 2.837, 3.01], [6.188, 4.361, 1.091], [4.131, 0.185, 5.166], [4.097, 1.523, 7.286], [6.108, 2.95, 7.363], [6.194, 4.366, 5.142], [4.132, 5.75, 1.136], [4.105, 7.255, 3.068], [6.193, 8.589, 3.098], [6.195, 10.256, 1.083], [4.029, 5.845, 5.065], [4.102, 7.268, 7.272], [6.21, 8.778, 7.24], [6.187, 10.265, 5.117]]}}, "second_layer": {"material": "Zn0.6875Cd0.3125Se0.5625Te0.4375", "cell": "one special quasirandom structure of 32 atoms", "unstrained_a_by_Vegards_law_A": 5.982, "mean_strain_in_plane_percent": -2.19, "strain_along_growth_axis_percent": 1.89, "mean_tensile_stress_in_plane_GPa": -2.1, "mean_bond_lengths_A": {"Cd–Se": 2.618, "Cd–Te": 2.76, "Zn–Se": 2.466, "Zn–Te": 2.606}, "band_gap_eV": {"HSE06": 1.785, "HSE06 with spin–orbit coupling": 1.615}, "HSE06_valleys_above_conduction_edge_eV": {"Γ": [0.0], "L": [1.27, 1.22, 0.91, 0.91], "X": [1.48, 1.46, 1.17], "Δ": [1.57, 1.56, 1.27]}, "splitting_of_top_two_valence_bands_from_its_parents_under_this_strain_eV": 0.137, "small_cells_own_highest_level_above_the_valence_edge_eV": 0.023, "structure_before_relaxing": {"cell_A": [[8.275, 0.0, 0.0], [0.0, 11.702, 0.0], [0.0, 0.0, 8.573]], "symbols": ["Zn", "Se", "Zn", "Se", "Zn", "Se", "Zn", "Se", "Cd", "Te", "Zn", "Se", "Cd", "Se", "Cd", "Te", "Zn", "Te", "Zn", "Se", "Zn", "Se", "Cd", "Te", "Zn", "Te", "Zn", "Se", "Cd", "Te", "Zn", "Te"], "positions_A": [[0.0, 0.0, 1.072], [0.0, 1.463, 3.215], [2.069, 2.926, 3.215], [2.069, 4.388, 1.072], [0.0, 0.0, 5.358], [0.0, 1.463, 7.501], [2.069, 2.926, 7.501], [2.069, 4.388, 5.358], [0.0, 5.851, 1.072], [0.0, 7.314, 3.215], [2.069, 8.776, 3.215], [2.069, 10.239, 1.072], [0.0, 5.851, 5.358], [0.0, 7.314, 7.501], [2.069, 8.776, 7.501], [2.069, 10.239, 5.358], [4.137, 0.0, 1.072], [4.137, 1.463, 3.215], [6.206, 2.926, 3.215], [6.206, 4.388, 1.072], [4.137, 0.0, 5.358], [4.137, 1.463, 7.501], [6.206, 2.926, 7.501], [6.206, 4.388, 5.358], [4.137, 5.851, 1.072], [4.137, 7.314, 3.215], [6.206, 8.776, 3.215], [6.206, 10.239, 1.072], [4.137, 5.851, 5.358], [4.137, 7.314, 7.501], [6.206, 8.776, 7.501], [6.206, 10.239, 5.358]]}, "structure_after_relaxing": {"cell_A": [[8.275, 0.0, 0.0], [0.0, 11.702, 0.0], [0.0, 0.0, 8.62]], "symbols": ["Zn", "Se", "Zn", "Se", "Zn", "Se", "Zn", "Se", "Cd", "Te", "Zn", "Se", "Cd", "Se", "Cd", "Te", "Zn", "Te", "Zn", "Se", "Zn", "Se", "Cd", "Te", "Zn", "Te", "Zn", "Se", "Cd", "Te", "Zn", "Te"], "positions_A": [[-0.004, 0.063, 1.102], [0.001, 1.445, 3.172], [1.987, 2.895, 3.198], [2.139, 4.174, 1.049], [-0.02, 0.219, 5.363], [0.115, 1.341, 7.595], [2.074, 2.814, 7.569], [2.02, 4.077, 5.41], [0.04, 5.752, 1.018], [0.022, 7.483, 3.172], [2.095, 9.002, 3.079], [2.049, 10.436, 1.146], [0.129, 5.921, 5.45], [-0.097, 7.38, 7.602], [2.005, 8.909, 7.651], [2.05, 10.363, 5.295], [4.155, -0.033, 1.011], [4.146, 1.426, 3.195], [6.298, 2.854, 3.122], [6.142, 4.295, 1.183], [4.151, 0.137, 5.478], [4.027, 1.337, 7.599], [6.205, 2.786, 7.67], [6.247, 4.217, 5.312], [4.107, 5.634, 1.118], [4.112, 7.385, 3.073], [6.18, 8.98, 3.122], [6.236, 10.336, 1.046], [4.001, 5.803, 5.337], [4.205, 7.245, 7.687], [6.258, 8.862, 7.67], [6.219, 10.289, 5.43]]}}, "superlattice_before_relaxing": {"cell_A": [[8.275, 0.0, 0.0], [0.0, 11.702, 0.0], [0.0, 0.0, 33.806]], "symbols": ["Ga", "As", "Ga", "As", "Ga", "Sb", "Ga", "As", "Ga", "As", "Ga", "As", "Ga", "Sb", "Ga", "Sb", "Ga", "As", "Ga", "As", "Ga", "As", "Ga", "Sb", "Ga", "As", "Ga", "Sb", "Ga", "Sb", "Ga", "Sb", "Ga", "As", "Ga", "As", "Ga", "Sb", "Ga", "As", "Ga", "As", "Ga", "As", "Ga", "Sb", "Ga", "Sb", "Ga", "As", "Ga", "As", "Ga", "As", "Ga", "Sb", "Ga", "As", "Ga", "Sb", "Ga", "Sb", "Ga", "Sb", "Zn", "Se", "Zn", "Se", "Zn", "Se", "Zn", "Se", "Cd", "Te", "Zn", "Se", "Cd", "Se", "Cd", "Te", "Zn", "Te", "Zn", "Se", "Zn", "Se", "Cd", "Te", "Zn", "Te", "Zn", "Se", "Cd", "Te", "Zn", "Te", "Zn", "Se", "Zn", "Se", "Zn", "Se", "Zn", "Se", "Cd", "Te", "Zn", "Se", "Cd", "Se", "Cd", "Te", "Zn", "Te", "Zn", "Se", "Zn", "Se", "Cd", "Te", "Zn", "Te", "Zn", "Se", "Cd", "Te", "Zn", "Te"], "positions_A": [[0.108, 11.698, 1.144], [0.032, 1.519, 3.063], [2.076, 2.931, 3.096], [2.085, 4.361, 1.077], [0.0, 0.107, 5.056], [0.017, 1.502, 7.276], [2.141, 3.038, 7.251], [2.087, 4.358, 5.128], [0.005, 5.728, 1.118], [0.035, 7.251, 3.067], [2.086, 8.697, 3.013], [2.092, 10.268, 1.103], [0.114, 5.824, 5.078], [0.041, 7.266, 7.271], [2.07, 8.892, 7.369], [2.084, 10.267, 5.14], [4.041, 0.08, 1.061], [4.109, 1.516, 3.078], [6.202, 2.837, 3.01], [6.188, 4.361, 1.091], [4.131, 0.185, 5.166], [4.097, 1.523, 7.286], [6.108, 2.95, 7.363], [6.194, 4.366, 5.142], [4.132, 5.75, 1.136], [4.105, 7.255, 3.068], [6.193, 8.589, 3.098], [6.195, 10.256, 1.083], [4.029, 5.845, 5.065], [4.102, 7.268, 7.272], [6.21, 8.778, 7.24], [6.187, 10.265, 5.117], [0.108, 11.698, 9.427], [0.032, 1.519, 11.346], [2.076, 2.931, 11.379], [2.085, 4.361, 9.36], [0.0, 0.107, 13.339], [0.017, 1.502, 15.559], [2.141, 3.038, 15.534], [2.087, 4.358, 13.411], [0.005, 5.728, 9.401], [0.035, 7.251, 11.35], [2.086, 8.697, 11.296], [2.092, 10.268, 9.386], [0.114, 5.824, 13.361], [0.041, 7.266, 15.554], [2.07, 8.892, 15.652], [2.084, 10.267, 13.423], [4.041, 0.08, 9.344], [4.109, 1.516, 11.361], [6.202, 2.837, 11.293], [6.188, 4.361, 9.374], [4.131, 0.185, 13.449], [4.097, 1.523, 15.569], [6.108, 2.95, 15.646], [6.194, 4.366, 13.426], [4.132, 5.75, 9.419], [4.105, 7.255, 11.351], [6.193, 8.589, 11.381], [6.195, 10.256, 9.366], [4.029, 5.845, 13.348], [4.102, 7.268, 15.555], [6.21, 8.778, 15.523], [6.187, 10.265, 13.4], [8.271, 0.063, 17.668], [0.001, 1.445, 19.738], [1.987, 2.895, 19.764], [2.139, 4.174, 17.615], [8.254, 0.219, 21.929], [0.115, 1.341, 24.161], [2.074, 2.814, 24.135], [2.02, 4.077, 21.976], [0.04, 5.752, 17.584], [0.022, 7.483, 19.738], [2.095, 9.002, 19.645], [2.049, 10.436, 17.712], [0.129, 5.921, 22.016], [8.178, 7.38, 24.168], [2.005, 8.909, 24.217], [2.05, 10.363, 21.861], [4.155, 11.669, 17.578], [4.146, 1.426, 19.761], [6.298, 2.854, 19.688], [6.142, 4.295, 17.749], [4.151, 0.137, 22.044], [4.027, 1.337, 24.165], [6.205, 2.786, 24.236], [6.247, 4.217, 21.878], [4.107, 5.634, 17.684], [4.112, 7.385, 19.639], [6.18, 8.98, 19.688], [6.236, 10.336, 17.612], [4.001, 5.803, 21.903], [4.205, 7.245, 24.253], [6.258, 8.862, 24.236], [6.219, 10.289, 21.996], [8.271, 0.063, 26.288], [0.001, 1.445, 28.358], [1.987, 2.895, 28.384], [2.139, 4.174, 26.235], [8.254, 0.219, 30.549], [0.115, 1.341, 32.781], [2.074, 2.814, 32.755], [2.02, 4.077, 30.596], [0.04, 5.752, 26.204], [0.022, 7.483, 28.358], [2.095, 9.002, 28.265], [2.049, 10.436, 26.332], [0.129, 5.921, 30.636], [8.178, 7.38, 32.788], [2.005, 8.909, 32.837], [2.05, 10.363, 30.481], [4.155, 11.669, 26.198], [4.146, 1.426, 28.381], [6.298, 2.854, 28.308], [6.142, 4.295, 26.369], [4.151, 0.137, 30.664], [4.027, 1.337, 32.785], [6.205, 2.786, 32.856], [6.247, 4.217, 30.498], [4.107, 5.634, 26.304], [4.112, 7.385, 28.259], [6.18, 8.98, 28.308], [6.236, 10.336, 26.232], [4.001, 5.803, 30.523], [4.205, 7.245, 32.873], [6.258, 8.862, 32.856], [6.219, 10.289, 30.616]]}, "superlattice_after_relaxing": {"cell_A": [[8.275, 0.0, 0.0], [0.0, 11.702, 0.0], [0.0, 0.0, 33.806]], "symbols": ["Ga", "As", "Ga", "As", "Ga", "Sb", "Ga", "As", "Ga", "As", "Ga", "As", "Ga", "Sb", "Ga", "Sb", "Ga", "As", "Ga", "As", "Ga", "As", "Ga", "Sb", "Ga", "As", "Ga", "Sb", "Ga", "Sb", "Ga", "Sb", "Ga", "As", "Ga", "As", "Ga", "Sb", "Ga", "As", "Ga", "As", "Ga", "As", "Ga", "Sb", "Ga", "Sb", "Ga", "As", "Ga", "As", "Ga", "As", "Ga", "Sb", "Ga", "As", "Ga", "Sb", "Ga", "Sb", "Ga", "Sb", "Zn", "Se", "Zn", "Se", "Zn", "Se", "Zn", "Se", "Cd", "Te", "Zn", "Se", "Cd", "Se", "Cd", "Te", "Zn", "Te", "Zn", "Se", "Zn", "Se", "Cd", "Te", "Zn", "Te", "Zn", "Se", "Cd", "Te", "Zn", "Te", "Zn", "Se", "Zn", "Se", "Zn", "Se", "Zn", "Se", "Cd", "Te", "Zn", "Se", "Cd", "Se", "Cd", "Te", "Zn", "Te", "Zn", "Se", "Zn", "Se", "Cd", "Te", "Zn", "Te", "Zn", "Se", "Cd", "Te", "Zn", "Te"], "positions_A": [[0.077, 11.783, 1.141], [0.016, 1.643, 3.031], [2.066, 3.047, 3.07], [2.047, 4.403, 1.007], [-0.004, 0.198, 5.016], [0.01, 1.592, 7.25], [2.135, 3.131, 7.245], [2.087, 4.457, 5.121], [0.006, 5.816, 1.181], [0.036, 7.372, 3.083], [2.071, 8.815, 3.065], [2.052, 10.379, 1.186], [0.112, 5.921, 5.076], [0.039, 7.376, 7.256], [2.067, 9.0, 7.395], [2.088, 10.377, 5.177], [4.053, 0.051, 1.183], [4.117, 1.636, 3.077], [6.204, 2.974, 3.06], [6.209, 4.476, 1.152], [4.132, 0.298, 5.158], [4.096, 1.622, 7.277], [6.106, 3.043, 7.382], [6.186, 4.48, 5.188], [4.111, 5.758, 1.2], [4.089, 7.363, 3.053], [6.191, 8.704, 3.06], [6.216, 10.284, 0.972], [4.024, 5.958, 5.059], [4.096, 7.374, 7.27], [6.206, 8.886, 7.246], [6.176, 10.361, 5.104], [0.103, 11.802, 9.418], [0.03, 1.612, 11.352], [2.07, 3.039, 11.392], [2.077, 4.454, 9.357], [-0.002, 0.187, 13.343], [0.003, 1.506, 15.6], [2.155, 2.973, 15.467], [2.09, 4.464, 13.444], [0.002, 5.824, 9.37], [0.035, 7.336, 11.313], [2.08, 8.781, 11.295], [2.088, 10.372, 9.402], [0.109, 5.939, 13.331], [0.02, 7.389, 15.496], [2.09, 8.911, 15.58], [2.091, 10.358, 13.404], [4.039, 0.18, 9.326], [4.107, 1.629, 11.323], [6.206, 2.938, 11.304], [6.191, 4.454, 9.382], [4.136, 0.262, 13.361], [4.12, 1.506, 15.492], [6.102, 2.922, 15.529], [6.192, 4.481, 13.424], [4.13, 5.835, 9.404], [4.1, 7.342, 11.335], [6.194, 8.669, 11.415], [6.191, 10.352, 9.393], [4.035, 5.973, 13.353], [4.118, 7.303, 15.61], [6.189, 8.881, 15.618], [6.18, 10.346, 13.453], [8.286, -0.019, 17.692], [0.015, 1.335, 19.778], [2.002, 2.779, 19.819], [2.176, 4.14, 17.711], [8.266, 0.116, 21.958], [0.122, 1.257, 24.167], [2.085, 2.723, 24.157], [2.02, 3.988, 22.006], [0.016, 5.645, 17.568], [0.025, 7.376, 19.753], [2.101, 8.897, 19.584], [2.09, 10.321, 17.605], [0.125, 5.831, 22.051], [8.187, 7.266, 24.216], [2.015, 8.798, 24.186], [2.052, 10.251, 21.822], [4.149, 11.722, 17.444], [4.14, 1.298, 19.756], [6.292, 2.721, 19.611], [6.092, 4.18, 17.655], [4.15, 0.022, 22.055], [4.032, 1.242, 24.17], [6.208, 2.707, 24.178], [6.257, 4.113, 21.798], [4.109, 5.651, 17.602], [4.122, 7.29, 19.648], [6.182, 8.871, 19.721], [6.202, 10.287, 17.677], [4.01, 5.695, 21.905], [4.22, 7.14, 24.251], [6.273, 8.752, 24.229], [6.229, 10.193, 22.012], [8.284, -0.045, 26.273], [0.008, 1.344, 28.333], [1.992, 2.783, 28.368], [2.145, 4.089, 26.247], [8.281, 0.151, 30.542], [0.126, 1.337, 32.768], [2.044, 2.906, 32.841], [2.012, 3.966, 30.566], [0.038, 5.661, 26.285], [0.018, 7.396, 28.441], [2.097, 8.911, 28.279], [2.053, 10.316, 26.319], [0.12, 5.79, 30.711], [8.214, 7.199, 32.923], [1.972, 8.894, 32.902], [2.058, 10.278, 30.501], [4.149, 11.576, 26.214], [4.145, 1.308, 28.415], [6.294, 2.737, 28.266], [6.138, 4.191, 26.34], [4.153, 0.06, 30.758], [4.002, 1.365, 32.858], [6.216, 2.84, 32.96], [6.254, 4.077, 30.473], [4.112, 5.55, 26.316], [4.122, 7.298, 28.272], [6.182, 8.91, 28.267], [6.239, 10.248, 26.202], [4.006, 5.648, 30.5], [4.183, 7.2, 32.796], [6.301, 8.731, 32.725], [6.236, 10.224, 30.557]]}, "run_times": ["r²SCAN+rVV10 relaxation of a strained layer in VASP, 2 runs (32 atoms): 2,122 to 2,325 s each on 16 vCPUs (AMD EPYC, Intel Xeon).", "r²SCAN and HSE06 levels of a strained layer in VASP, 2 runs (32 atoms): 2,345 to 3,672 s each on 16 vCPUs (AMD EPYC).", "r²SCAN levels of a strained layer, without and with spin–orbit coupling, in VASP, 2 runs (32 atoms): 635 to 649 s each on 16 vCPUs (AMD EPYC).", "r²SCAN relaxation of the superlattice in VASP (128 atoms): 3,810 s on 60 vCPUs (AMD EPYC)."]}